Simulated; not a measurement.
{"formula": "Cs2TlIBr2", "space_group": "I4/mmm", "property": "relaxed structure and formation energy", "method": {"name": "r²SCAN+rVV10", "program": "our DFT code"}, "notes": ["A learned potential took the relaxation's first steps, and DFT finished it. No distortion of lower symmetry was looked for, except any that an order of spins or orbitals brings, so the crystal may be unstable against one.", "The values with spin–orbit coupling rest on a further run, with no atom moved. All the others leave it out. In our tests on six compounds, our DFT code and VASP differed by 0.01 eV per atom on average in the coupling's effect on the formation energy.", "The hull is built from a list of measured and predicted phases of these elements, in the same method. Most of those were relaxed by a learned potential and then loosely by DFT, which in a few left the potential's cell as it was.", "Without spin–orbit coupling, which lowers free atoms of Tl, Pb, Bi and Po, the cohesive energy is too high.", "The formation energy is relative to bcc Cs, hcp Tl, solid I₂ and solid Br₂.", "Our list of phases has no other structure of this formula, so none was compared.", "Without spin–orbit coupling, the gap in r²SCAN+rVV10 of a halide of Tl or Pb is typically about 10% too narrow.", "With spin–orbit coupling a gap in r²SCAN+rVV10 is usually too narrow, so it needn't be nearer the real one than the gap without."], "values": {"formation_energy_eV_per_atom": -1.563, "energy_above_hull_meV_per_atom": 51, "cohesive_energy_eV_per_atom": 2.95, "band_gap_eV": 3.15, "gap_is_direct": true, "least_direct_gap_eV": 3.15, "density_g_per_cm3": 4.63, "volume_Å3_per_atom": 45.25, "magnetic_order": "none", "formation_energy_with_spin_orbit_eV_per_atom": -1.532, "band_gap_with_spin_orbit_eV": 2.71, "least_direct_gap_with_spin_orbit_eV": 2.71, "dimensions_of_bonding": 3, "is_polar": false, "nearest_neighbours_Å": {"Tl–Br": 3.4, "Tl–I": 3.55, "Cs–Br": 3.57}, "neighbours": {"Cs": "5 Br (4 at 3.57 and 1 at 3.65 Å) and 1 I at 3.69 Å [CsBr₅I octahedron, angles 85 to 95°]", "Tl": "2 Br at 3.40 Å and 4 I at 3.55 Å [TlBr₂I₄ octahedron]", "I": "4 Tl at 3.55 Å and 2 Cs at 3.69 Å", "Br": "1 Tl at 3.40 Å and 5 Cs (4 at 3.57 and 1 at 3.65 Å)"}, "lowest_mixture_of_other_formulas": [{"formula": "CsBr", "space_group": "Pm-3m", "share_of_atoms": 0.667, "formation_energy_eV_per_atom": -2.06, "structure_is_from": "the Materials Project"}, {"formula": "TlI", "space_group": "Cmcm", "share_of_atoms": 0.333, "formation_energy_eV_per_atom": -0.724, "structure_is_from": "the Materials Project"}], "energy_above_that_mixture_meV_per_atom": 51}, "structure": {"cell": {"a": 5.027, "c": 21.482}, "sites": [["Cs", "4e", 0, 0, 0.3283], ["Tl", "2a", 0, 0, 0], ["I", "2b", 0, 0, 0.5], ["Br", "4e", 0, 0, 0.1583]], "relaxed_in": "r²SCAN+rVV10", "before_relaxation": {"source": "a calculated one, made by putting other elements into a structure from the Materials Project or the Crystallography Open Database and relaxing it with the learned potential PET-OMat", "space_group": "I4/mmm", "cell": {"a": 5.16, "c": 22.039}, "sites": [["Cs", "4e", 0, 0, 0.3299], ["Tl", "2a", 0, 0, 0], ["I", "2b", 0, 0, 0.5], ["Br", "4e", 0, 0, 0.1602]]}}, "notes_on_the_results": {"notes": ["Through its 4 I and 2 Br, Tl shares edges with 4 Tl, and corners with 4 Tl (Tl–I–Tl 180°). That count leaves out Cs.", "No moments survive from a start with parallel spins.", "The band gap is direct, at the zone-boundary point k = (0.5, 0, 0.5). Here k is in the reciprocal axes of the conventional cell."], "on_the_method": {"known_error": "On compounds with a large volume per atom in our tests, it missed measured formation enthalpies by 0.06 eV per atom and volumes by 1.7% on average. Its competing phases and elements may have used any of our builds. Put on one zero, their energies agreed within 0.13 meV per atom in nine of ten, but about one magnetic run in fifty ended in another state."}}, "run_times": {"relaxation_and_ground_state": ["The learned potential PET-MAD, first guess at the structure, which DFT may not use (6 atoms): 9 s on 4 vCPUs (AMD EPYC).", "Our DFT code, r²SCAN+rVV10 single point, 2 runs (6 atoms): 6 s (25 k-points) and 9 s (75 k-points, spin-polarised) on 4 vCPUs (Intel Xeon).", "Our DFT code, r²SCAN+rVV10 relaxation, 2 runs (6 atoms): 13 s (75 k-points, 6 steps) and 13 s (144 k-points, 3 steps) on 4 vCPUs (Intel Xeon).", "Our DFT code, r²SCAN+rVV10 single point with band energies, 3 runs (6 atoms, 75 k-points): from 9 s (bands at 21 k-points) to 14 s (bands at 50 k-points) on 4 vCPUs (Intel Xeon), summing to 34 s.", "Our DFT code, r²SCAN+rVV10+SOC single point with band energies (6 atoms, 25 k-points, bands at 7 k-points): 14 s on 4 vCPUs (Intel Xeon).", "Our DFT code, r²SCAN+rVV10+SOC single point with band energies (6 atoms, 25 k-points, with a search for the band edges over many further k-points): 9 s on 16 vCPUs (Intel Xeon).", "Together these used 8.9 vCPU-minutes."]}}